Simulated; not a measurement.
{"title": "Selective deposition: binding and first reactions of MoOCl₄ [tetrachlorooxomolybdenum] on bare W(110)", "notation": "A star marks what is bound to the surface.", "series": [{"series": "Selective deposition: MoOCl₄ [tetrachlorooxomolybdenum] on each surface", "what_changes": "the surface"}, {"series": "Selective deposition: each precursor on bare W(110)", "what_changes": "the precursor"}], "method": {"slab": "The slab was cut from the bulk crystal, with 4 atomic layers. The lowest 2 are held at the bulk's places. For this record DFT relaxed all but the 32 held atoms of the slab's 64 (W₆₄), in a periodic cell of 10.95 by 10.95 Å at 109° (1.13 nm²) that is 25 Å high.", "dft": "Plane-wave PAW DFT, with a cutoff of 540 eV (around which the plane waves fade out), a 3×3 mesh of k-points centred on Γ, Gaussian smearing of 0.2 eV and a dipole correction. Each gas is one molecule in a box, at the same cutoff. Structures were converged on r²SCAN+rVV10's own forces, to 0.03 eV/Å unless a doubt says otherwise, by our optimiser, in which a learned potential only chooses the next point. Each energy is then a single point with a search for lower electronic states, magnetic ones included. The values in optB88-vdW, rev-vdW-DF2 and RPBE are such single points on r²SCAN+rVV10's structures, and not those methods' own minima or saddles. RPBE has no dispersion term, so can put a state that dispersion binds, as it does a large adsorbed molecule, far too high.", "search_for_poses": "Poses of the whole molecule were proposed by the learned potential PET-MAD-S 1.6.0 and another learned potential, from 208 starts and by brief heating. DFT relaxed 10 of the lowest. The bound state is the lowest that stayed whole, of those and of the reactions' own starts, and a lower one may exist.", "search_for_reactions": "The sorts of reaction were chosen by rule, from the molecule's groups and the face's sites. Each was searched with the potential PET-MAD (PET-MAD-S 1.6, learned from r²SCAN without spin), with D3(BJ) added, from many docked starts at a few sites of each kind and from the lowest poses, by climbing from half-made bonds and by driving them. DFT followed the likeliest paths of the likeliest sorts, going by their tops and by how firmly their products are held. A product is its own path's, where one was joined, and a lower one may lie at another site. No barrier was searched for between the gas, the bound state and a path's own start. A lower path, or another reaction altogether, may exist.", "warnings": "The optimiser's points go through the program's interface for dynamics, which can warn of a trajectory's energy whenever the search jumps to an unrelated structure. A real change of electronic state at a given structure shows against its single point, and is then listed as a doubt.", "states": "All of these are r²SCAN+rVV10's, unless a key names another method. An atom's number is its place in the cell, and a bonded neighbour is any atom within about 1.3 times the sum of the covalent radii, which at a saddle can be a mere contact. Energies count from the surface before the step, with any arriving gas far away. The dipole is the whole cell's, and is positive where its positive end is on top. Positions are those of the molecule and the atoms that hold it, with the vacuum along +z."}, "known_errors": ["This method's transition states missed our check against measurements: r²SCAN+rVV10 put 18 of 19, mostly of small molecules on silicon and metals, lower against the gas than experiments do, and was off by 0.38 eV on average (76% of their mean size, or 3.7 decades in a rate at 250 °C), and rev-vdW-DF2 by 0.30 eV (59%). A second check judged r²SCAN+rVV10's mean errors by pass marks that we fixed beforehand. Its measurements are mostly of small molecules, and its desorptions mostly of weakly bound ones, near 200 K. The 55 free-energy barriers to desorption from metals were 22% off, mostly too high, which passes, but is no better than guessing one value for all (rev-vdW-DF2 was 30% off, mostly too low, and misses). Without Au and Ag r²SCAN+rVV10's error is 32%, which would miss. The 31 on bare oxides and graphite were 18% off, which passes (rev-vdW-DF2 was 29% off, and misses). The 20 prefactors of desorption were 1.5 decades off, mostly too high, which only just passes, but is no better than guessing one value for all. The 16 free-energy barriers to a first reaction on metals were 26% off, mostly too low, which misses (rev-vdW-DF2 was 26% off, mostly too low, and misses). The 14 free-energy barriers to a layer's decomposition on metals were 51% off, mostly too high, which misses, and is no better than guessing one value for all (rev-vdW-DF2 was 50% off, and misses). The worst was four times too high, in a perfect layer that left its fragments no free site, and 3 more layers gave no value. The 10 chances that a precursor reacts at a collision were 4.2 decades off, too high in 8, which misses, and is no better than guessing one value for all (rev-vdW-DF2 was 4.0 decades off, too high in 8, and misses). About half of those references are our estimates from the dose that saturates a face, whereas the calculation is for its best site. The 12 chances that H₂ or CH₄ reacts at a collision with a metal were 1.6 decades off, too high in 12, which passes (rev-vdW-DF2 was 1.0 decades off, too high in 10, and passes). The 43 full layers' densities were 27% off, which misses. On metals the outcome was right for 42 of 43 molecules that react on heating, and 18 of 27 that leave whole, which misses. Another 5 of its slowest cases hadn't ended. No rate was checked for a precursor of Mo, Ru or Hf, on a native oxide, or for any precursor on a layer.", "In r²SCAN+rVV10, 39 bound states moved by 0.02 eV on average (1% of the binding), and by 0.2 eV at most. The tops of 34 fastest reactions moved by 0.11 eV (11% of the barrier): four were lower by 0.1 to 0.5 eV, and three were higher, the worst by 0.8 and 1.2 eV. Once a slower reaction's top fell by 0.5 eV, which made it the fastest. Both searches share their potentials and their rules for sites, so they can miss the same path.", "Outside the rates, energies are electronic ones, extrapolated to no smearing, with no zero-point, thermal or entropy terms and no spin–orbit coupling. They hold for this slab and coverage, and the slab's size wasn't varied for this case.", "The face is one ideal slab, without steps, defects or impurities other than any that its description names, and it carries one such molecule in each cell.", "These are calculated steps on ideal slabs, and no forecast of whether or where a film grows, even where the methods agree. A rule that we built on such steps called 22 of 50 published cases of selective deposition rightly (44%), where always saying “no selectivity” gets 25."], "binding": {"relaxed_poses_above_the_lowest_in_r²SCAN+rVV10_eV": "0.00 (it reacted), 0.31 (it reacted), 0.36 (it reacted), 0.42 (it reacted), 0.42 (it reacted), 0.42 (it reacted), 0.56 (it reacted), 0.71 (it reacted), 0.73 (it reacted), 1.15 (it reacted). These are the relaxations' own energies, before any search for a lower magnetic state."}, "reactions": [{"sort": "scission of its Mo–Cl bond", "equation": "MoOCl₄ → MoOCl₃* + Cl*", "reacting_bonds": {"where_the_path's_search_began": "over one W atom", "bonds_to_break": ["Mo65–Cl67"], "pairs_that_the_search_drew_together": ["Mo65–W52", "Cl67–W52"]}, "outcome": "No barrier was found along this path. DFT followed it downhill to the reacted state. It starts 0.95 eV below the reactants apart, with the gas's nearest atom 3.7 Å from one of the surface's. The product has a lower form, which a learned potential found and DFT relaxed, and the way to it wasn't calculated. The reaction energy is that form's.", "values": [{"quantity": "reaction energy with all the products on the surface, from the reactants apart", "eV": {"r²SCAN+rVV10": -7.3, "optB88-vdW": -6.55, "rev-vdW-DF2": -6.63, "RPBE": -4.71}, "agreement": "The slab's 3 methods with dispersion agree on the sign, and span 0.75 eV, or 10% of r²SCAN+rVV10's value. RPBE, without dispersion, has the same sign as r²SCAN+rVV10."}], "states": [{"state": "the path's start", "is": "no minimum, but the point from which DFT's free relaxation began, as the potential's search placed it", "energy_eV": -0.95, "lengths_Å": {"Mo65–Cl67": 2.37, "Mo65–W52": 4.93, "Cl67–W52": 3.7}}, {"state": "the path's end", "is": "a minimum", "energy_eV": -6.92, "lengths_Å": {"Mo65–Cl67": 3.43, "Mo65–W52": 2.68, "Cl67–W52": 2.63}, "bonded_neighbours_Å": {"W52": "Cl67 2.63, 10 W at 2.67 to 3.26, Mo65 2.68", "Mo65": "O66 1.83, Cl70 2.32, Cl68 2.45, Cl69 2.46, W52 2.68, W63 2.81, W64 2.97, W51 3.26", "Cl67": "W56 2.44, W53 2.49, W52 2.63"}, "bader_charges_e": {"W52": 0.15, "Mo65": 1.36, "Cl67": -0.61, "sum over the atoms from the gas": -1.92}, "work_function_eV": 5.26, "dipole_e_Å": -0.11, "other_bonds_since_the_reactants": "W51–Mo65, W51–Cl68, W53–Cl67, W56–Cl67, W63–Mo65, W63–O66, W64–Mo65 and W64–Cl69 formed"}, {"state": "the settled product", "bonded_neighbours_Å": {"W52": "Mo65 2.56, 10 W at 2.70 to 3.26", "Mo65": "O66 1.89, Cl70 2.31, Cl68 2.45, Cl69 2.45, W52 2.56, W63 2.86, W64 3.10, W51 3.11", "Cl67": "W53 2.49, W56 2.57, W57 2.58"}, "bader_charges_e": {"W52": 0.04, "Mo65": 1.28, "Cl67": -0.62}, "work_function_eV": 5.19, "dipole_e_Å": -0.07}], "positions_Å": {"the settled product": "W51 5.49 0.02 12.73; W52 4.57 2.60 12.66; W53 6.34 5.20 12.65; W56 7.34 2.58 12.64; W57 9.16 5.16 12.68; W63 2.71 -0.07 12.79; W64 1.85 2.61 12.74; Mo65 3.84 1.54 14.87; O66 2.75 0.01 14.72; Cl67 7.64 4.26 14.56; Cl68 5.70 -0.01 15.18; Cl69 1.74 2.77 15.19; Cl70 4.81 2.93 16.44"}}, {"sort": "scission of its Mo–O bond", "equation": "MoOCl₄ → MoCl₂* + O* + Cl* + Cl*, in which further bonds part too", "reacting_bonds": {"where_the_product's_search_began": "with the molecule's Mo brought to a W atom bonded to ten W, and its O to a W atom bonded to ten W", "bonds_to_break": ["Mo65–O66"], "pairs_that_the_search_drew_together": ["Mo65–W50", "O66–W49"]}, "outcome": "No path for this step was found, so the barrier is unknown. The search ended thus: “It reacted in another way first.” The product is the lowest that a separate search with the potential found, relaxed by DFT. The product has a lower form, which a learned potential found and DFT relaxed, and the way to it wasn't calculated. The reaction energy is that form's.", "doubts": ["Some of these results are doubtful; see the notes after them."], "values": [{"quantity": "reaction energy with all the products on the surface, from the reactants apart", "eV": {"r²SCAN+rVV10": -8.72, "optB88-vdW": -7.69, "rev-vdW-DF2": -7.86, "RPBE": -5.63}, "agreement": "The slab's 3 methods with dispersion agree on the sign, and span 1.03 eV, or 12% of r²SCAN+rVV10's value. RPBE, without dispersion, has the same sign as r²SCAN+rVV10."}], "states": [{"state": "the settled product", "bonded_neighbours_Å": {"W49": "O66 1.98, 10 W at 2.65 to 3.17", "W50": "O66 2.13, Cl69 2.65, 10 W at 2.76 to 3.24, Mo65 2.99", "Mo65": "Cl69 2.33, Cl67 2.36, W51 2.49, W62 2.54, W63 2.87, W50 2.99", "O66": "W49 1.98, W61 2.00, W50 2.13"}, "bader_charges_e": {"W49": 0.42, "W50": 0.52, "Mo65": 0.52, "O66": -1.15}, "work_function_eV": 4.6, "dipole_e_Å": 0.3}], "notes_on_the_results": {"doubts": ["By the surface after the step, W50–Cl70, W51–Mo65, W51–Cl68, W52–Cl68, W54–Cl70, W55–Cl70, W56–Cl68, W62–Mo65 and 1 more formed, and Mo65–Cl68 and Mo65–Cl70 parted too. The energies include that."]}}], "rates": {"about": "Rates are by transition-state theory, from each named method's energies on r²SCAN+rVV10's structures, with a value for each temperature. The spread is the range of the methods' logarithms. rev-vdW-DF2 and optB88-vdW are close kin, so their agreement shows little. Gases are ideal, with their translation, rigid rotation, symmetry number and spin. Calculated vibrations are r²SCAN+rVV10's harmonic ones, of the whole molecule and of the surface's light atoms that it engages. A small imaginary one counts as real, and any under 50 cm⁻¹ is raised to that. Estimated vibrations come from a rule of ours, which turns a gas's rigid motions into soft vibrations and is fitted to calculated ones, so their prefactors are only typical ones. On 919 calculated states, most of them outside that fit, it misses the free energy's thermal part by 12% on average (about 13-fold in a rate at 280 °C), and by far more with bulky ligands, so it's shifted to match a like calculated state where there is one. Every site is taken to cover 0.2 nm², to match the calculated one, to ignore its neighbours and to trap each molecule that strikes it while it's empty. Desorption follows from that by detailed balance. “At once” marks a constant over kT/h, about 10¹³ s⁻¹, where this theory fails and no spread is given. A reaction's rate is how fast an unreacted site is converted for good, if that were its only reaction. A product can fall back until its by-product leaves, or until a further step uses it up, which is assumed to take a second. Only the time that a site spends unreacted is counted, so a rate can exceed that step's. The rate includes the wait for a molecule, so it can't exceed the collisions, and methods that all reach that limit may still differ on the barrier. Tunnelling, other conformers and a weakly bound molecule's free gliding are left out, so the spread isn't the whole error. These are single steps on an ideal face, and not rates of growth.", "celsius": [150, 250, 350, 450], "gas_pressure_Pa": 10, "log10_collisions_with_a_site_per_second": [4.2, 4.2, 4.1, 4.1], "reactions": [{"equation": "MoOCl₄ → MoOCl₃* + Cl*", "note": "No barrier was found on the path to its product, so its rate is an upper limit.", "vibrations": "calculated", "log10_chance_that_a_colliding_molecule_reacts_before_it_leaves": {"r²SCAN+rVV10": [0.0, 0.0, 0.0, 0.0], "rev-vdW-DF2": [0.0, 0.0, 0.0, 0.0], "optB88-vdW": [0.0, 0.0, 0.0, 0.0], "spread": [0.0, 0.0, 0.0, 0.0]}, "log10_rate_per_site_per_second_if_it_were_the_only_reaction": {"r²SCAN+rVV10": [4.2, 4.2, 4.1, 4.1], "rev-vdW-DF2": [4.2, 4.2, 4.1, 4.1], "optB88-vdW": [4.2, 4.2, 4.1, 4.1], "spread": [0.0, 0.0, 0.0, 0.0]}}, {"equation": "MoOCl₄ → MoCl₂* + O* + Cl* + Cl*, in which further bonds part too", "note": "No path was found, so it has no rate."}]}, "notes_on_the_results": {"doubts": ["No bound state of the whole molecule was found, as the poses that DFT relaxed reacted."]}, "run_times": ["placing of the adsorbate's starts, by geometry alone: 3 s on 4 vCPUs (AMD EPYC).", "relaxations with a learned potential, and not DFT, 2 runs (70 atoms): 3 to 32 s each on one shared H100.", "anneals by molecular dynamics, and relaxations with a learned potential, and not DFT, 3 runs (70 atoms): 13 to 42 s each on one shared H100.", "search for poses with the learned potential PET-MAD-S 1.6.0 and D3 (70 atoms): 763 s on 16 vCPUs (AMD EPYC).", "r²SCAN+rVV10 relaxation, with the learned potential PET-MAD choosing the steps, 14 runs (64 to 70 atoms): 106 to 1,319 s each on 16 vCPUs (AMD EPYC, Intel Xeon).", "r²SCAN+rVV10 single point, with a search for lower electronic states, 8 runs (64 to 70 atoms): 558 to 1,615 s each on 16 vCPUs (AMD EPYC).", "r²SCAN+rVV10 relaxation of a molecule in the DFT code, with the learned potential PET-MAD choosing the steps (6 atoms): 19 s on 8 vCPUs (AMD EPYC).", "r²SCAN+rVV10 single point of a molecule in the DFT code, with a search for lower electronic states (6 atoms): 23 s on 8 vCPUs (AMD EPYC).", "search for the step's paths with the learned potential PET-MAD and D3(BJ), 2 runs (70 atoms): 1,658 to 2,107 s each on 16 vCPUs (AMD EPYC).", "r²SCAN+rVV10 search for saddles and their ends in the DFT code, with the learned potential PET-MAD choosing the steps, 2 runs (70 atoms): 1,011 to 16,818 s each on 16 vCPUs (AMD EPYC).", "r²SCAN+rVV10 search for saddles and their ends in the DFT code, with the learned potential PET-MAD choosing the steps (70 atoms): 1,393 s on 32 vCPUs (AMD EPYC).", "r²SCAN+rVV10 single point, with a search for lower electronic states, 2 runs (70 atoms): 209 to 256 s each on 32 vCPUs (AMD EPYC).", "rev-vdW-DF2 single point, with a search for lower electronic states, 5 runs (64 to 70 atoms): 269 to 425 s each on 16 vCPUs (AMD EPYC).", "optB88-vdW single point, with a search for lower electronic states, 5 runs (64 to 70 atoms): 270 to 452 s each on 16 vCPUs (AMD EPYC, Intel Xeon).", "RPBE single point, with a search for lower electronic states, 5 runs (64 to 70 atoms): 258 to 432 s each on 16 vCPUs (AMD EPYC).", "rev-vdW-DF2 single point of a molecule in the DFT code, with a search for lower electronic states (6 atoms): 56 s on 8 vCPUs (Intel Xeon).", "optB88-vdW single point of a molecule in the DFT code, with a search for lower electronic states (6 atoms): 19 s on 8 vCPUs (AMD EPYC).", "RPBE single point of a molecule in the DFT code, with a search for lower electronic states (6 atoms): 34 s on 8 vCPUs (Intel Xeon).", "search for the lowest product with the learned potential PET-MAD and D3(BJ) (70 atoms): 409 s on 16 vCPUs (AMD EPYC).", "r²SCAN+rVV10 search near a path's top in the DFT code, with the learned potential PET-MAD choosing the steps, 2 runs (70 atoms): 778 to 879 s each on 16 vCPUs (AMD EPYC).", "r²SCAN+rVV10 force constants by finite differences in the DFT code (70 atoms): 2,105 s on 16 vCPUs (AMD EPYC).", "r²SCAN+rVV10 force constants by finite differences in the DFT code (6 atoms): 155 s on 8 vCPUs (AMD EPYC)."]}